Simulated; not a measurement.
{"formula": "Sr2MgAu3Zn4", "space_group": "P-4m2", "property": "orbital make-up of the electronic states", "method": {"name": "r²SCAN, with Löwdin's projections of the states", "program": "our DFT code", "known_error": "In our tests on 61 crystals, our DFT code and VASP agreed within 0.05 eV on a centre and 1 point on a share nine times in ten, but another choice of orbitals often changes a share by 10 to 60% of itself, and typically moves a centre by 0.1 eV, or by 0.3 for an early metal's d and 0.7 for a metal's p."}, "notes": ["Our DFT code projects the states on free atoms' orbitals, made orthogonal by Löwdin's method, and our own script averages over energy, so counts and shares are approximate.", "A shell's centre is the mean energy of the middle 80% of its filled states, over all its element's atoms, and its marks are the means around their 10% and 90% points. Its count includes its share of the bonds, so a formally empty shell has one too.", "In our tests against measurement (in arXiv:1505.05245 and arXiv:2007.11150), r²SCAN put the d states of Zn and Cd 1.6 to 3.2 eV too high.", "Energies are from the Fermi level, and states are counted down to −12 eV, or −17 for Zn 3d. A shell may have gaps between its marks, so its centre is a mean and needn't be a level. Weight in a distant band can pull a mark far out, and the centre too.", "Densities of states are of both spins, and are converged to about 5%, except beside narrow peaks and in dips. Those at the Fermi level are averaged over about 0.1 eV, so beside a steep edge they take in its tail.", "The empty d shell of Sr is projected on for the shares, and not for the counts.", "The d shell of Sr is wide enough to take in part of the neighbours' states, so its weight at the Fermi level can be too high.", "These states are calculated without spin–orbit coupling, which would split Au 5d."], "caution": "Some of these results are doubtful; see the notes after them.", "structure": {"cell": {"a": 4.279, "c": 11.679}, "sites": [["Sr", "2g", 0, 0.5, 0.2597], ["Mg", "1a", 0, 0, 0], ["Au", "1b", 0.5, 0.5, 0], ["Au", "2g", 0, 0.5, 0.6326], ["Zn", "1c", 0.5, 0.5, 0.5], ["Zn", "1d", 0, 0, 0.5], ["Zn", "2g", 0, 0.5, 0.8566]], "relaxed_in": "r²SCAN", "starting_structure": "a calculated one from the Alexandria database"}, "values": {"filled_shells": {"Au 5d": {"electrons_per_atom": 9.8, "centre_eV": -4.88, "lower_mark_eV": -6.2, "upper_mark_eV": -4.1}, "Zn 3d": {"electrons_per_atom": 10.0, "centre_eV": -7.53, "lower_mark_eV": -7.8, "upper_mark_eV": -7.0}}, "states_at_the_fermi_level_per_eV_per_atom": 0.5, "mean_states_per_eV_per_atom_in_ranges_from_the_fermi_level": {"−1.5 to 0 eV": 0.36, "−0.3 to 0 eV": 0.46, "0 to 0.3 eV": 0.46, "0 to 1.5 eV": 0.46}, "shares_at_the_fermi_level_percent": {"Sr 4d": 35, "Au 5d": 4, "the rest": 61}, "states_at_the_fermi_level_per_eV_per_atom_of_its_element": {"Sr 4d": 0.88, "Au 5d": 0.065, "Zn 3d": 0.006}}, "ground_state": {"method": "r²SCAN", "program": "our DFT code", "energy_above_hull_meV_per_atom": 51, "magnetic_order": "none"}, "notes_on_the_results": {"notes": ["Within 1.5 eV of the Fermi level the density of states, per eV and atom and averaged over about 0.1 eV, is highest (0.51) at +0.75 eV. Within 1.5 eV of the Fermi level it is lowest (0.22) at the lower end of that range.", "The rest of the states lies in shells that aren't named, such as most elements' outer s, or in no orbital, as between the atoms. At the Fermi level it is so large that the named shells are a poor description. Most metals' empty p shells aren't projected on, so their neighbours' counts and shares take in part of that weight."]}, "run_times": {"this_property": ["Our DFT code, r²SCAN single point with density of states, 2 runs (10 atoms, 192 k-points, 1,350-point k-mesh for the density of states): 32 to 35 s each on 16 vCPUs (AMD EPYC).", "Of these, the runs added for the analysis of the shells (methods run: r²SCAN) used 9.3 vCPU-minutes.", "Of these, the runs added for the analysis of the Fermi level (methods run: r²SCAN) used 8.5 vCPU-minutes.", "A calculation may also rest on runs that weren't added for it."]}}